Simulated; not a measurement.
{"material": "amorphous Tb₀.₈Si₀.₂O₁.₆ on GaN", "family": "amorphous insulators on GaN and silicon carbide", "design": {"channel": "GaN", "host": "Tb", "guest": "Si", "share": 0.2, "nitrogen": 0}, "what": "one cell of amorphous Tb₀.₈Si₀.₂O₁.₆", "formula": "Tb32O64Si8", "method": "Quenched from the melt with the learned potential PET-MAD, which also gave the vibrations, and relaxed with its cell in r²SCAN (our DFT code). The gap with vibrations is from one snapshot, so its difference from the gap at rest is noisy. A gap is at Γ. It passes over one filled level for every 20 anions, and up to as many empty ones that are spread over fewer than ten atoms. The optical permittivity is from r²SCAN in VASP.", "check_against_measurements": {"summary": "Barriers for holes were compared with 18 photoemission values from three groups, mostly of simple oxides on GaN. A change of insulator within one group's values was 0.63 eV off, against 1.03 eV for predicting no change, but among the metal oxides alone it was hardly better than predicting no change. Barriers for electrons failed the same check (1.6 eV off, no better than no change), and oxynitrides, the interface's own dipole and the other properties are unchecked.", "properties": {"barrier for holes": {"bar": "missed, with an error in a change of 0.63 eV, where 0.5 was allowed and predicting no change gives 1.03", "least_change_taken_as_resolved": "0.65 eV"}}, "failed": {"barrier for electrons": "an error in a change of 1.63 eV, against a bar of 0.50 and 1.60 for predicting no change"}}, "known_limit": "Against 12 measured cases on GaN and SiC, ten of this method's conduction edges were within about 0.8 eV, as often high as low. MgO's was about 3 eV too low, and that of an oxide of Al and Ti 1.5 eV too high. So a change in the barrier for electrons between insulators was no better than predicting none. Where our DFT code holds a lanthanide's 4f shell in the core, it uses pslibrary's PAW files with an added f projector. That projector was set by agreement with VASP, so a repeat in VASP isn't wholly independent.", "caveats": ["The learned potential treated Tb as Y. DFT has Tb with its 4f shell in the core, so the edges leave out any 4f levels.", "By our own rule, a cell is partly crystallised if its cations' strongest Bragg peak is over half a perfect crystal's. Glassy ones have 0.15 to 0.4 of it, and some lie between.", "The hybrid's gaps of these glasses can miss those of real films by about 2 eV either way. Silica's is 9.9 eV against a measured 8.9 (Afanas'ev and Stesmans, 2000), and MgO's barriers on GaN are 2.3 eV for holes and 0.1 for electrons, against a measured 1.2 and 2.8 (Supardan and colleagues, 2019)."], "quench_ps": 14.1, "partly_crystallised": false, "density_g_cm3": 6.952, "optical_permittivity_zz": 3.495, "gap_ev": {"r2scan": 3.95, "hse06": 4.979, "dielectric_dependent_pbe0": 6.036, "dielectric_dependent_pbe0_with_vibrations": 5.356}, "cations": {"Si": {"anions_around": 4.0, "median_bond_angstrom": 1.636}, "Tb": {"anions_around": 6.469, "median_bond_angstrom": 2.312}}, "largest_force_left_ev_angstrom": 0.029, "structure_from_learned_potential": {"lattice_angstrom": [[11.476, 0.0, 0.0], [0.0, 11.476, 0.0], [0.0, 0.0, 11.476]], "sites_fractional": [["O", 0.395, 0.7782, 0.9668], ["Tb", 0.9177, 0.4051, 0.2873], ["Tb", 0.4269, 0.1342, 0.3467], ["Tb", 0.5792, 0.7711, 0.8733], ["O", 0.7368, 0.403, 0.3897], ["O", 0.0318, 0.9357, 0.5148], ["O", 0.0485, 0.0912, 0.3262], ["Tb", 0.1561, 0.2712, 0.4002], ["Si", 0.0946, 0.1955, 0.6902], ["Tb", 0.1191, 0.9778, 0.8635], ["O", 0.3259, 0.4567, 0.5892], ["O", 0.09, 0.343, 0.2195], ["Tb", 0.9852, 0.4913, 0.6083], ["Tb", 0.1578, 0.3999, 0.8848], ["O", 0.2341, 0.5372, 0.996], ["O", 0.7141, 0.9007, 0.8731], ["O", 0.176, 0.7137, 0.2515], ["O", 0.3173, 0.1774, 0.5001], ["Tb", 0.0312, 0.6921, 0.3845], ["O", 0.1345, 0.5896, 0.5181], ["Tb", 0.6128, 0.0663, 0.8428], ["Si", 0.385, 0.9063, 0.0278], ["O", 0.2452, 0.4493, 0.3757], ["O", 0.4026, 0.9013, 0.5553], ["O", 0.3884, 0.6375, 0.2152], ["Tb", 0.7185, 0.5181, 0.7742], ["O", 0.7781, 0.1367, 0.9438], ["Tb", 0.5874, 0.0024, 0.5483], ["O", 0.2106, 0.1302, 0.7429], ["Tb", 0.2553, 0.6746, 0.8681], ["O", 0.9931, 0.8772, 0.298], ["O", 0.1296, 0.7925, 0.9355], ["Tb", 0.5885, 0.9188, 0.1763], ["O", 0.2128, 0.9317, 0.3866], ["O", 0.6759, 0.5926, 0.2584], ["O", 0.5624, 0.5786, 0.9213], ["O", 0.3444, 0.3438, 0.8272], ["Tb", 0.846, 0.9599, 0.9877], ["O", 0.9951, 0.3681, 0.4573], ["O", 0.6164, 0.5812, 0.4786], ["O", 0.1833, 0.2277, 0.9691], ["Tb", 0.3368, 0.7793, 0.3268], ["Tb", 0.7324, 0.2679, 0.5331], ["O", 0.8187, 0.381, 0.672], ["Tb", 0.2364, 0.5149, 0.1888], ["O", 0.8936, 0.6133, 0.4749], ["Si", 0.0742, 0.9617, 0.3809], ["O", 0.4609, 0.1315, 0.7371], ["O", 0.388, 0.7153, 0.7208], ["Si", 0.391, 0.855, 0.6908], ["O", 0.6448, 0.7584, 0.0905], ["O", 0.8386, 0.5767, 0.9389], ["Tb", 0.1271, 0.1738, 0.1371], ["O", 0.5866, 0.4091, 0.1004], ["O", 0.9148, 0.7826, 0.0428], ["O", 0.6268, 0.6699, 0.7046], ["O", 0.8001, 0.1028, 0.4728], ["O", 0.863, 0.6273, 0.7046], ["O", 0.536, 0.212, 0.9551], ["Tb", 0.7543, 0.7001, 0.5628], ["O", 0.5109, 0.9693, 0.0008], ["O", 0.7468, 0.0121, 0.153], ["O", 0.5397, 0.2259, 0.2205], ["O", 0.9615, 0.3716, 0.9342], ["O", 0.3721, 0.3872, 0.1442], ["Tb", 0.5339, 0.6043, 0.1153], ["Tb", 0.8159, 0.6464, 0.1314], ["Tb", 0.0808, 0.8252, 0.1182], ["Tb", 0.88, 0.9955, 0.6331], ["O", 0.9912, 0.1209, 0.7573], ["O", 0.3518, 0.6439, 0.4689], ["Si", 0.2619, 0.5342, 0.4871], ["Tb", 0.6999, 0.2373, 0.0894], ["O", 0.7373, 0.1286, 0.6975], ["Si", 0.8493, 0.4405, 0.9804], ["O", 0.2623, 0.901, 0.7332], ["Tb", 0.5092, 0.3939, 0.9069], ["O", 0.0925, 0.1587, 0.556], ["O", 0.5561, 0.196, 0.5078], ["O", 0.3859, 0.8931, 0.1699], ["Si", 0.4965, 0.3596, 0.1996], ["Tb", 0.8559, 0.2477, 0.8084], ["O", 0.5399, 0.9735, 0.3592], ["Tb", 0.2362, 0.0174, 0.5714], ["O", 0.9642, 0.5994, 0.2361], ["O", 0.0359, 0.005, 0.0468], ["O", 0.8238, 0.4445, 0.1161], ["O", 0.8434, 0.232, 0.2192], ["O", 0.9563, 0.8947, 0.7954], ["O", 0.5107, 0.9059, 0.7477], ["Tb", 0.4207, 0.2813, 0.6339], ["O", 0.5551, 0.4195, 0.7074], ["O", 0.0755, 0.3317, 0.7154], ["O", 0.2672, 0.1708, 0.2597], ["Tb", 0.964, 0.7075, 0.8487], ["Tb", 0.3492, 0.1619, 0.8958], ["Si", 0.6409, 0.5028, 0.3623], ["O", 0.5202, 0.4359, 0.3197], ["O", 0.7386, 0.8862, 0.5666], ["O", 0.282, 0.9907, 0.9818], ["Tb", 0.8556, 0.0708, 0.3], ["O", 0.7376, 0.374, 0.9158], ["O", 0.0999, 0.5805, 0.7915], ["Tb", 0.4784, 0.5813, 0.6136]]}, "structure_after_r2scan": {"lattice_angstrom": [[11.802, 0.01, -0.018], [0.01, 11.294, -0.183], [-0.018, -0.183, 11.354]], "sites_fractional": [["O", 0.3827, 0.7764, 0.9765], ["Tb", 0.9261, 0.4421, 0.3051], ["Tb", 0.373, 0.0996, 0.2957], ["Tb", 0.5648, 0.7676, 0.8804], ["O", 0.742, 0.3796, 0.3715], ["O", 0.0376, 0.9241, 0.5106], ["O", 0.0548, 0.1082, 0.3359], ["Tb", 0.1595, 0.2815, 0.3947], ["Si", 0.0908, 0.1932, 0.6847], ["Tb", 0.1102, 0.9856, 0.8758], ["O", 0.3285, 0.4548, 0.5936], ["O", 0.0879, 0.3859, 0.2225], ["Tb", 0.9913, 0.4918, 0.6164], ["Tb", 0.1522, 0.4032, 0.89], ["O", 0.2128, 0.5549, 0.0051], ["O", 0.7025, 0.8927, 0.8786], ["O", 0.1838, 0.7164, 0.2744], ["O", 0.3339, 0.1841, 0.4683], ["Tb", 0.0412, 0.7168, 0.4047], ["O", 0.1417, 0.5913, 0.5234], ["Tb", 0.6105, 0.0593, 0.8349], ["Si", 0.378, 0.9119, 0.0287], ["O", 0.2579, 0.4526, 0.3772], ["O", 0.4011, 0.8805, 0.5526], ["O", 0.3984, 0.6543, 0.2243], ["Tb", 0.7184, 0.5153, 0.7836], ["O", 0.7686, 0.1331, 0.9391], ["Tb", 0.5761, 0.9905, 0.5368], ["O", 0.195, 0.1254, 0.7506], ["Tb", 0.246, 0.68, 0.8662], ["O", 0.0111, 0.8956, 0.2945], ["O", 0.1209, 0.7975, 0.9365], ["Tb", 0.5845, 0.9276, 0.175], ["O", 0.2253, 0.9602, 0.3903], ["O", 0.683, 0.586, 0.2739], ["O", 0.5751, 0.5766, 0.936], ["O", 0.3329, 0.3548, 0.8425], ["Tb", 0.842, 0.9578, 0.9821], ["O", 0.9962, 0.3649, 0.4624], ["O", 0.6256, 0.5462, 0.4909], ["O", 0.1661, 0.222, 0.962], ["Tb", 0.351, 0.7929, 0.3478], ["Tb", 0.7503, 0.2573, 0.5283], ["O", 0.8193, 0.3776, 0.676], ["Tb", 0.2446, 0.5279, 0.1957], ["O", 0.9046, 0.6021, 0.464], ["Si", 0.0876, 0.9803, 0.3883], ["O", 0.4203, 0.1186, 0.6985], ["O", 0.3968, 0.7098, 0.7353], ["Si", 0.3905, 0.8473, 0.6926], ["O", 0.6416, 0.7579, 0.1082], ["O", 0.8485, 0.5711, 0.9411], ["Tb", 0.0792, 0.2046, 0.1263], ["O", 0.5983, 0.3879, 0.106], ["O", 0.9072, 0.7835, 0.0388], ["O", 0.6299, 0.6673, 0.7073], ["O", 0.8265, 0.0951, 0.4649], ["O", 0.8608, 0.6263, 0.7012], ["O", 0.5209, 0.2048, 0.9274], ["Tb", 0.7539, 0.6846, 0.5559], ["O", 0.506, 0.9611, 0.9972], ["O", 0.7392, 0.0275, 0.1552], ["O", 0.5113, 0.2057, 0.211], ["O", 0.9644, 0.3588, 0.9513], ["O", 0.3914, 0.4083, 0.1269], ["Tb", 0.5408, 0.5937, 0.135], ["Tb", 0.8095, 0.6542, 0.1322], ["Tb", 0.0707, 0.8034, 0.1284], ["Tb", 0.8746, 0.9831, 0.6246], ["O", 0.9837, 0.1179, 0.7328], ["O", 0.3582, 0.6454, 0.4795], ["Si", 0.268, 0.5371, 0.4939], ["Tb", 0.7203, 0.2323, 0.0995], ["O", 0.7407, 0.117, 0.6944], ["Si", 0.8559, 0.4367, 0.99], ["O", 0.2669, 0.8948, 0.7351], ["Tb", 0.5006, 0.3931, 0.9137], ["O", 0.1208, 0.1632, 0.5504], ["O", 0.5807, 0.1875, 0.517], ["O", 0.3765, 0.9208, 0.1737], ["Si", 0.4968, 0.3462, 0.1935], ["Tb", 0.8553, 0.2418, 0.8076], ["O", 0.5164, 0.9464, 0.3577], ["Tb", 0.2708, 0.0396, 0.5856], ["O", 0.9652, 0.6484, 0.2344], ["O", 0.0222, 0.0106, 0.0512], ["O", 0.8303, 0.4518, 0.1274], ["O", 0.8838, 0.2252, 0.1959], ["O", 0.9438, 0.9, 0.8045], ["O", 0.5087, 0.9055, 0.7432], ["Tb", 0.4407, 0.2802, 0.6068], ["O", 0.5529, 0.4169, 0.7189], ["O", 0.0688, 0.3304, 0.7188], ["O", 0.2357, 0.192, 0.23], ["Tb", 0.9596, 0.7092, 0.8499], ["Tb", 0.3357, 0.1646, 0.8841], ["Si", 0.6467, 0.4822, 0.3623], ["O", 0.5247, 0.4253, 0.3165], ["O", 0.7317, 0.8744, 0.549], ["O", 0.2813, 0.9947, 0.975], ["Tb", 0.877, 0.0621, 0.2875], ["O", 0.7474, 0.3694, 0.9253], ["O", 0.0927, 0.5793, 0.7877], ["Tb", 0.4834, 0.5754, 0.6199]]}, "run_times": ["r²SCAN and HSE06 on the channel's crystal in our DFT code (4 atoms): 11 s on 16 vCPUs (Intel Xeon).", "melt, quench and vibrations of the glass with PET-MAD, 6 runs (104 atoms): 1,886 to 2,023 s each on 4 vCPUs (AMD EPYC).", "r²SCAN relaxation of the glass in our DFT code, 6 runs (104 atoms): 145 to 637 s each on 16 vCPUs (AMD EPYC, Intel Xeon).", "levels of the glass in our DFT code, once with HSE06 and twice with dielectric-dependent PBE0, 6 runs (104 atoms): 287 to 531 s each on 16 vCPUs (Intel Xeon).", "melt and quench of the insulator on the channel with PET-MAD, 10 runs (281 atoms): 754 to 1,422 s each on 16 vCPUs (AMD EPYC, Intel Xeon).", "r²SCAN relaxation of the stack in our DFT code, 10 runs (371 atoms): 387 to 1,198 s each on 16 vCPUs (Intel Xeon)."]}